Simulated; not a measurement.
{"formula": "Tl2TeO3", "space_group": "P2_1/c", "property": "point defect", "of": {"defect": "interstitial Te"}, "method": {"name": "r²SCAN+rVV10 supercell at one k-point, searched from several starting structures in PBEsol, corrected for its size, and set against HSE06's band edges", "program": "VASP 6.6.1, with our DFT code for the band edges and the permittivity, and pydefect 0.10.1 for the correction"}, "notes": ["Charges from +4 to −2 were calculated, in a supercell of 48 atoms whose images lie 9.6 Å apart. There, at one mean-value k-point, away from Γ, VASP relaxed 22 defect structures with PBEsol, and then, with r²SCAN+rVV10, the best at each charge that the defect held. A relaxation stops, often at its first step in the second functional, once it is predicted to gain under 4 meV more in the first or 8 meV in the second, and that gain is counted. One that runs out of steps may have up to 50 meV left. The size correction (after Kumagai and Oba) uses a static permittivity of 17 to 20 by axis.", "Each charge's spin was chosen at a k-point that splits degenerate levels, and in PBEsol unless another came close there, so a higher one may be the true one. Only its likeliest places were calculated, so a lower one may have been missed. Only the nearest neighbours are listed, so longer bonds may be left out.", "The remaining notes are on the crystal's structure and ground state.", "The gap in r²SCAN+rVV10 is typically 20 to 30% too narrow, by our tests."], "caution": "Some of these results are doubtful; see the notes after them.", "values": {"stable_charges": null, "transition_levels": null, "formation_energy_with_fermi_level_at_valence_band_top_eV": null, "formation_energy_with_fermi_level_in_mid_gap_eV": null}, "structure": {"cell": {"a": 8.877, "b": 4.824, "c": 11.693, "beta": 109.48}, "sites": [["Tl", "4e", 0.0044, 0.2348, 0.3854], ["Tl", "4e", 0.3079, 0.2305, 0.1884], ["Te", "4e", 0.3339, 0.7494, 0.4291], ["O", "4e", 0.1142, 0.7006, 0.3424], ["O", "4e", 0.3312, 0.1384, 0.4265], ["O", "4e", 0.4078, 0.6956, 0.2976]], "relaxed_in": "r²SCAN+rVV10", "starting_structure": "a calculated one from the Materials Cloud three-dimensional crystals database, as copied in the data set Massive Atomic Diversity"}, "ground_state": {"method": "r²SCAN+rVV10", "program": "our DFT code", "energy_above_hull_meV_per_atom": 0, "magnetic_order": "none"}, "notes_on_the_results": {"notes": ["The band edges are HSE06's, by our DFT code, 3.1 eV apart. Aligned by the mean electrostatic potential, HSE06's valence-band top lies 0.28 eV below r²SCAN+rVV10's, and its conduction-band bottom 0.22 eV above r²SCAN+rVV10's, whose gap is 2.60 eV with the supercell's settings. These values leave out spin–orbit coupling, which narrows the ground state's gap by 0.10 eV. Unless it is said below, a deep level stays put while those edges move, so its depth changes by that edge's shift.", "The defect's levels aren't settled, since at a charge of +4, 0, −1 and −2 the whole cell rearranged. Started from the same rearrangement, the perfect supercell gains nothing that matters in PBEsol, so the rearrangement is the defect's own, and reaches too far for this cell.", "The study goes on without counting those runs of the defect, so none of the numbers below is settled. That leaves no calculated state at a charge of −1 and −2, though one there may be stable. It may lie far lower, so any formation energy below may be far too high, and any charge beyond those that were calculated is a guess. As the Fermi level rises through the gap, the defect's charge goes from +3 to +2, then 0. (+3/+2) lies 0.77 eV above the valence-band top and 2.33 eV below the conduction-band bottom. (+2/0) lies 1.61 eV above the valence-band top and 1.48 eV below the conduction-band bottom. It takes more than one electron at once (negative U), and there the charge +1 lies 0.15 eV higher.", "At a charge of +3, with one unpaired electron and 33% of the atoms' spin on one Te, it has 4 O at 2.05 to 2.23 Å, and one Tl atom has moved 1.8 Å away from it. At a charge of +2, it has 4 O at 2.11 to 2.32 Å, and one Tl atom has moved 1.8 Å away from it. At a charge of 0, it has 1 O at 2.09 Å, and 3 O atoms have moved 0.6 to 0.8 Å off their sites.", "Formation energy, not settled: 2.91 eV with the Fermi level in mid-gap (−0.95 eV at the valence-band top and 3.04 eV at the conduction-band bottom), under the conditions of growth that favour the defect most, with a chemical potential, counted from the element at 0 K, of −0.16 eV for Te, in equilibrium with solid Tl₂Te₂O₅ from the Materials Project and solid Tl₅Te₃ from the Materials Project. Under the conditions that favour it least, it costs 0.99 eV more. Where the energy is below zero, the defect would form until it had moved the Fermi level.", "At a charge of +1 the defect can capture an electron from the conduction-band bottom, which frees 1.64 eV. Its luminescence isn't settled, since its levels aren't, so these numbers are only for information. The atoms then rearrange, by 71.4 amu^½ Å in mass-weighted distance, and give 0.16 eV to phonons, so the emission peaks at 1.48 eV. Of that relaxation, 0.15 eV is the correction for the cell's size, mostly for the ions' polarisation beyond it. The motion and its forces are only those within the cell. An atom moves by 1.5 Å or more, so that distance is too long if a like site lies nearer. They relax too little within the cell for the phonons' energy to be told from noise, but by a classical estimate the band is 0.21 eV wide at half its height at 300 K. The two states' parabolas cross 3.5 eV up, which is the classical barrier to capture without light. Any error in HSE06's gap passes into these energies. This capture is at the level (+1/0), 1.46 eV above the valence-band top and 1.64 eV below the conduction-band bottom. That isn't among the levels above, since the state at a charge of +1 misses being stable by 0.15 eV where it comes nearest. In that state, with one unpaired electron and 38% of the atoms' spin on one Te, it has 2 O at 2.07 to 2.24 Å, and one Tl atom has moved 1.9 Å away from it.", "At a charge of +4, +2, 0, −1 and −2 at least one starting structure didn't settle, or rearranged the whole cell, and is left out.", "These further numbers aren't settled. States at a charge of +4, 0, −1 and −2 aren't counted, since the whole cell rearranged. If they are counted, then by r²SCAN+rVV10's own states, at +4, +3, +2, +1, 0, −1 and −2, (+4/+2) lies 1.00 eV above the valence-band top, (+2/0) lies 1.27 eV above the valence-band top, (0/−2) lies 0.78 eV below the conduction-band bottom and the uncounted state at a charge of −1 misses being stable by 0.48 eV. The formation energy in mid-gap is then 2.36 eV, under the conditions of growth that favour the defect most."], "on_the_method": {"known_error": "This sort of defect wasn't checked systematically, but donors' levels deeper than 0.1 eV were 0.4 eV from measured ones on average, and anion vacancies' 0.6 eV; formation energies were 0.5 eV off for Schottky and Frenkel pairs, nearly all in halides, and a like calculation of neutral oxygen vacancies was 0.8 eV off."}}, "run_times": {"this_property": ["Our DFT code, r²SCAN single point (24 atoms, 18 k-points): 15 s on 4 vCPUs (AMD EPYC).", "Our DFT code, r²SCAN single point (24 atoms, 96 k-points): 14 s on 16 vCPUs (AMD EPYC).", "Our DFT code, r²SCAN single point with band energies, 4 runs (24 atoms, 18 k-points): from 8 s (bands at 15 k-points) to 21 s (bands at 74 k-points) on 16 vCPUs (AMD EPYC), summing to 54 s.", "Our DFT code, HSE06 single point with band energies (24 atoms, 18 k-points, bands at 2 k-points): 3.0 min on 16 vCPUs (AMD EPYC).", "Our DFT code, r²SCAN single point with band energies (24 atoms, 50 k-points, bands at 4 k-points): 27 s on 4 vCPUs (Intel Xeon Platinum 8175M).", "Our DFT code, r²SCAN DFPT Γ-point phonons, permittivity and Born charges with their ground state (24 atoms, 36 k-points, further k-points of its own for the field's response): 2.1 min on 16 vCPUs (Intel Xeon 6975P-C).", "pydefect, finite-size charge corrections, 25 runs: 2 to 3 s each on 4 vCPUs, summing to 61 s.", "Its runs, timed or not, include those on the perfect crystal, and any on an element, but not those behind its hull of competing phases."]}}